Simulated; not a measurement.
{"formula": "CaMg2Au4Al", "space_group": "R-3m", "property": "relaxed structure and formation energy", "method": {"name": "r²SCAN", "program": "our DFT code", "known_error": "On alloys and other crystals with few anions or none in our tests, it missed measured formation enthalpies by 0.05 eV per atom and volumes by 1.5% on average. Its competing phases and elements may have used any of our builds. Put on one zero, their energies agreed within 0.13 meV per atom in nine of ten, but about one magnetic run in fifty ended in another state."}, "notes": ["A learned potential took the relaxation's first steps, and DFT finished it. No distortion of lower symmetry was looked for, except any that an order of spins or orbitals brings, so the crystal may be unstable against one.", "The values with spin–orbit coupling rest on a further run, with no atom moved. All the others leave it out. In our tests on six compounds, our DFT code and VASP differed by 0.01 eV per atom on average in the coupling's effect on the formation energy.", "The hull is built from a list of measured and predicted phases of these elements, in the same method. Most of those were relaxed by a learned potential and then loosely by DFT, which in a few left the potential's cell as it was.", "In our tests the cohesive energies of 22 transition metals missed by 0.4 eV per atom on average, and a compound carries its elements' errors in proportion.", "The states at the Fermi level are averaged over about 0.1 eV.", "A label such as Au1 counts that element's sites, in the structure's order.", "The formation energy is relative to fcc Ca, hcp Mg, fcc Au and fcc Al.", "Our list of phases has no other structure of this formula, so none was compared."], "values": {"formation_energy_eV_per_atom": -0.599, "energy_above_hull_meV_per_atom": 79, "cohesive_energy_eV_per_atom": 3.45, "band_gap_eV": 0.0, "states_at_fermi_level_per_eV_per_atom": 0.34, "unenhanced_sommerfeld_coefficient_mJ_per_K2_per_mol_of_atoms": 0.79, "density_g_per_cm3": 9.77, "volume_Å3_per_atom": 19.2, "magnetic_order": "none", "formation_energy_with_spin_orbit_eV_per_atom": -0.611, "band_gap_with_spin_orbit_eV": 0.0, "states_at_fermi_level_with_spin_orbit_per_eV_per_atom": 0.34, "dimensions_of_bonding": 3, "is_polar": false, "nearest_neighbours_Å": {"Au–Al": 2.62, "Mg–Au": 2.72, "Ca–Au": 3.1}, "neighbours": {"Ca": "8 Au (6 at 3.10 and 2 at 3.39 Å) and 6 Mg at 3.51 Å", "Mg": "7 Au (3 at 2.72, 1 at 2.82 and 3 at 2.85 Å), 3 Al at 3.27 Å and 3 Ca at 3.51 Å", "Au1": "3 Al at 2.77 Å, 4 Mg (1 at 2.82 and 3 at 2.85 Å), 6 Au at 3.16 Å and 1 Ca at 3.39 Å", "Au2": "1 Al at 2.62 Å, 3 Mg at 2.72 Å, 3 Ca at 3.10 Å and 3 Au at 3.16 Å", "Al": "8 Au (2 at 2.62 and 6 at 2.77 Å) [cube]"}, "lowest_mixture_of_other_formulas": [{"formula": "MgAu", "space_group": "Pm-3m", "share_of_atoms": 0.5, "formation_energy_eV_per_atom": -0.61, "structure_is_from": "the Materials Project"}, {"formula": "CaAu2Al", "space_group": "Pnma", "share_of_atoms": 0.5, "formation_energy_eV_per_atom": -0.745, "structure_is_from": "our own calculations"}], "energy_above_that_mixture_meV_per_atom": 79}, "structure": {"cell": {"a": 4.56, "c": 25.584}, "sites": [["Ca", "3a", 0, 0, 0], ["Mg", "6c", 0, 0, 0.2428], ["Au", "6c", 0, 0, 0.1327], ["Au", "6c", 0, 0, 0.3976], ["Al", "3b", 0, 0, 0.5]], "relaxed_in": "r²SCAN", "before_relaxation": {"source": "a calculated one from the Alexandria database", "space_group": "R-3m", "cell": {"a": 4.638, "c": 25.137}, "sites": [["Ca", "3a", 0, 0, 0], ["Mg", "6c", 0, 0, 0.2453], ["Au", "6c", 0, 0, 0.1317], ["Au", "6c", 0, 0, 0.3945], ["Al", "3b", 0, 0, 0.5]]}}, "notes_on_the_results": {"notes": ["No lower state came from starting with parallel spins."]}, "run_times": {"relaxation_and_ground_state": ["The learned potential PET-MAD, first guess at the structure, which DFT may not use (8 atoms): 11 s on 4 vCPUs (AMD EPYC).", "Our DFT code, r²SCAN single point, 5 runs (8 atoms): from 10 s (256 k-points, light settings) to 25 s (256 k-points, spin-polarised, light settings) on 4 vCPUs (Intel Xeon), summing to 81 s.", "Our DFT code, r²SCAN relaxation (8 atoms, 256 k-points, 5 steps): 20 s on 4 vCPUs (Intel Xeon).", "Our DFT code, r²SCAN relaxation (8 atoms, 722 k-points, 5 steps): 13 s on 16 vCPUs (Intel Xeon).", "Our DFT code, r²SCAN single point with band energies (8 atoms, 338 k-points, bands at 156 k-points): 13 s on 16 vCPUs (Intel Xeon).", "Our DFT code, r²SCAN single point with density of states (8 atoms, 196 k-points, 1,568-point k-mesh for the density of states): 9 s on 16 vCPUs (Intel Xeon).", "Our DFT code, r²SCAN+SOC single point with density of states (8 atoms, 196 k-points, 1,568-point k-mesh for the density of states): 19 s on 16 vCPUs (AMD EPYC).", "Together these used 22 vCPU-minutes."]}}